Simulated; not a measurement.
{"film": "amorphous In–Ga–Zn oxide (In:Ga:Zn = 3:2:1)", "defect": "one H in an oxygen vacancy", "series": "Single H atoms in oxygen vacancies in amorphous In–Ga–Zn oxide (In:Ga:Zn = 3:2:1), from site to site", "method": "Plane-wave PAW DFT in our DFT code, at the one k-point (¼, ¼, ¼) and at the film's own fixed lattice. r²SCAN found the structures, with the middle of a smooth cutoff at 330 eV in the searches and then at 540 eV. HSE06, DD-PBE0 and HISS are single points at those structures, at 510 eV. DD-PBE0 has 1/ε∞ = 0.267 of exact exchange, by the film's calculated ε∞, and HISS is a double range-separated hybrid. An even number of electrons was relaxed without spin, and then tested for a lower magnetic state in r²SCAN, but in the hybrids only at saddles with a narrow gap. \"HSE06, relaxed\" is no single point, but has each structure converged again in HSE06. At each charge DFT relaxed starting structures about the site, and for a full shell that stayed there a learned potential proposed more. The lowest form at the site was taken, which needn't be the lowest in the cell. Where hops were searched, it then settled, step by step, into any lower minimum that it reaches with its electrons kept, either over less than 0.2 eV or, if that minimum is no hop away, by a way no higher than its lowest hop. Values are for the settled form unless they say otherwise. Only forms with the H on metal were searched, and a hydroxyl beside trapped electrons may lie lower. Further electrons count as the defect's if a metal within 4.2 Å of the H has a good share of them, so their trap may be a new bond beside it. Some starts at −1 moved metals or an O by 1 to 3 Å to make room for one, and how fast such a form arises is unknown. The learned potential followed up only the first round of those starts, and only where that gave a new or lower form. A formation energy has the Fermi level at the conduction edge, counts O from ½O₂ and H from ½H₂ at rest, and has Kumagai and Oba's correction for a charge's images. A level (q/q′) is the Fermi level at which those charges tie. Levels are counted from the same method's conduction edge in the perfect cell, with its atoms at rest, so a negative one is in the gap and a positive one in the band. That edge is at Γ, from a 2×2×2 mesh. Electrons that spread over more than a quarter of the atoms are the band's, and give no value. Atoms' shares and charges, lengths and harmonic wavenumbers are r²SCAN's. A free energy adds the ideal gas and three modes for each atom that comes or goes, and no other change in the film's vibrations or edges. To see whether the glass itself had relaxed, each full shell's form was undone, with any missing O put back in the best of up to 25 holes. A form one hop away wasn't, and may include such a gain. It's the end of one of the lowest few hops, and others may end lower. In, Ga and Zn count as bonded to O within 2.65, 2.35 and 2.5 Å, and to H within 2.45, 2.2 and 2.25. A bond to O is broken or made if it passes that by 0.15 Å on both sides. Coordinates are in Å from the O, the vacant site, the H or the middle of two H.", "film's_making": "The film is modelled by 8 cubic, periodic and stoichiometric cells of 174 atoms, with no surface and no hydrogen of their own. A learned potential cooled each from a melt, at 10 K/ps from 1,900 to 700 K, at no pressure. r²SCAN relaxed the cells to zero pressure, though a cube keeps a shear stress of about 1 GPa, and aged them: it put a vacancy (neutral, and +2) or a proton at each O, or a hydride beside each metal atom, relaxed, undid that and relaxed again, and kept any form that was over 0.04 eV lower with no O–O or metal–metal bond. A wider search can still find lower ones. A sputtered or ALD film isn't made so, and its structure may differ.", "known_errors": "At 34 sites r²SCAN's search was repeated with twice the effort and another seed. Of their 60 forms, 49 kept their energy within 0.05 eV. Seven came out lower, by up to 0.4 eV (about 30% of r²SCAN's gap), and four higher, by up to 0.75. Forms in five compositions were relaxed again in cells eight times as large, in r²SCAN at the lower cutoff and with no new search. Some bare vacancies then gave their electrons to the band, and fell by 0.4 to 1.5 eV (30% of r²SCAN's gap or more), so the small cell can hold forms that a film wouldn't. They were all three neutral ones whose filled level lay within 0.3 eV of the conduction edge, three of 13 from there to 0.7, and seven of nine at +1 within 0.6, but none of 13 deeper forms. With electrons kept at the defect, 39 levels moved by 0.05 eV (root mean square; 4% of that gap), and 81 formation energies by 0.06, but 20 others, in which more than five atoms move over 0.5 Å, by 0.18 (15%). At the same structures, 16 r²SCAN levels differed in VASP by 0.04 eV, and 40 formation energies by 0.07 (root mean squares; 3 and 5% of the gap). From each method's conduction edge, 29 levels lay on average 0.57 eV higher in r²SCAN than in the RPA with G₀W₀'s edge, and 0.40 higher in HSE06 (19 and 14% of G₀W₀'s gap). DD-PBE0's and HISS's differed from the RPA's by 2 and 5% of it (root mean squares), though their gaps are 17% wider. Those tests were made before starts that rearrange the film were added at −1. With about twice the starts, that form's energy then stayed within 0.05 eV at 11 of 16 sites, fell at two, by up to 0.7 eV (about half of r²SCAN's gap), and rose at three, by up to 0.5. In cells eight times as large, 20 forms with two electrons trapped beside one H were relaxed again too. Five of the nine whose filled level lay over r²SCAN's conduction edge or within 0.3 eV of it gave them to the band, but none of 11 deeper ones. With their electrons kept, their levels moved by 0.05 eV (root mean square; 3% of r²SCAN's gap). ", "lab_check": "We found no measured thermodynamic level or formation energy of this defect in an amorphous film, so those and their trends with composition are unchecked. In crystalline ZnO, r²SCAN makes H on an O site a shallow donor, as is observed. Five of hydrogen's harmonic wavenumbers in crystalline ZnO and In₂O₃ were 5.3% from measured ones in r²SCAN (root mean square, with the stretches' anharmonicity taken out), which just misses our bar of 5%. This defect's two were 8% low and 5% high. HSE06's gap of amorphous InGaZnO₄ is 21% under measured ones, and DD-PBE0's and HISS's are 8 to 9% over.", "cell": {"atoms": "In36 Ga24 Zn12 O102", "side_Å": 13.07, "film's_density_g/cm³": 6.15}, "site": "cell 1, site 159 (In2Ga2), an O that was chosen at random, apart from its cell's others", "that_O_in_the_perfect_film": {"its_metals_(and_how_many_O_each_has)": "Ga at 1.98 Å (5 O), Ga at 2.11 Å (5 O), In at 2.12 Å (5 O), In at 2.19 Å (6 O)", "Bader_charge_e": -1.3, "electron's_potential_energy_over_the_mean_at_O_eV": -0.21, "atoms_within_3.5_Å_xyz": "O 0.00 0.00 0.00; Ga 1.60 1.09 0.45; Ga 0.80 -1.53 1.22; In -0.34 -1.03 -1.82; In -1.32 1.70 -0.39; O 1.64 -0.02 2.04; O 0.22 -2.64 -0.25; O 0.52 2.59 0.55; O 2.34 0.62 -1.27; O -1.14 0.95 -2.49; O -0.70 -1.88 2.22; O -2.62 -1.57 -0.55; In -1.74 -2.93 0.71"}, "cell's_gap_eV": {"r²SCAN": 1.32, "HSE06": 2.41, "DD-PBE0": 3.26, "HISS": 3.31, "HSE06, relaxed": 2.5}, "calculated_static_permittivity_in_the_correction": 14.0, "charges": [{"charge": "+1", "starting_structures": "25", "hydrogen_is": "H on metal", "hydrogen": [{"nearest_O_Å": 2.657, "its_metals": "In at 1.93 Å (5 O), In at 1.97 Å (5 O)", "Bader_charge_e": -0.46}], "from_the_chosen_site_Å": 0.44, "film's_change": {"furthest_move": "O by 0.30 Å"}, "atoms_within_3.5_Å_xyz": "H 0.00 0.00 0.00; In -0.97 1.65 -0.27; In -0.06 -1.07 -1.65; Ga 2.14 1.09 0.64; O -0.78 0.90 -2.38; O 0.90 2.42 0.68; O 0.65 -2.61 -0.08; Ga 1.32 -1.84 1.49; O -2.21 -1.63 -0.40; O 2.01 -0.19 1.96; O 2.66 0.51 -1.06; O -0.29 -1.89 2.35; O -3.05 1.32 -0.66; In -1.35 -2.98 0.89", "H's_wavenumbers_cm⁻¹": [1204, 1057, 616], "formation_energy_eV": {"r²SCAN": 3.16, "HSE06": 3.15, "DD-PBE0": 3.53, "HISS": 3.72, "HSE06, relaxed": 3.2}, "of_which_the_images'_correction_in_r²SCAN_eV": 0.08, "a_lower_form_one_hop_away": {"hop": "from H on metal to a hydroxyl", "barrier_in_r²SCAN_eV": 1.07, "formation_energy_eV": {"r²SCAN": 2.98, "HSE06": 2.96, "DD-PBE0": 3.38, "HISS": 3.85, "HSE06, relaxed": 2.99}}, "to_add_for_a_free_energy_eV": {"for its O, against 0.2 bar of O₂": {"100 °C": -0.39}, "for its H, against 0.05 bar of H₂": {"100 °C": 0.29, "250 °C": 0.41}, "note": "Those two gases can't be in equilibrium together. In H₂, water sets a far lower potential for O, which wasn't calculated."}}, {"charge": "0", "starting_structures": "6, of which 4 gave electrons to the conduction band", "hydrogen_is": "H on metal", "hydrogen": [{"nearest_O_Å": 2.301, "its_metals": "Ga at 1.76 Å (4 O), In at 1.84 Å (5 O)", "Bader_charge_e": -0.46}], "trapped_electrons": {"of_the_highest_filled_level": "Ga with 3 O has 28% (and gains 0.53 e), In with 5 O has 8% (and gains 0.15 e), Zn with 3 O has 6% (and gains 0.09 e)", "closest_of_those_metals": "Ga–In at 2.89 Å, against 2.94 in the perfect film"}, "from_the_chosen_site_Å": 0.51, "film's_change": {"furthest_move": "O by 2.80 Å", "move_over_0.5_Å": "5 O and 2 In", "bonds_broken": "4 In–O, 1 Ga–O and 1 Zn–O", "bonds_made": "6 In–O"}, "trapped_electrons'_Kohn–Sham_level_eV": {"r²SCAN": -0.36, "HSE06": -0.9, "DD-PBE0": -1.7, "HISS": -1.49, "HSE06, relaxed": -0.84}, "formation_energy_eV": {"r²SCAN": 6.03, "HSE06": 6.02, "DD-PBE0": 6.06, "HISS": 6.45, "HSE06, relaxed": 6.02}}, {"charge": "−1", "starting_structures": "74, of which 49 gave electrons to the conduction band", "hydrogen_is": "H on metal", "hydrogen": [{"nearest_O_Å": 2.231, "its_metals": "Ga at 1.67 Å (4 O), Ga at 1.70 Å (4 O)", "Bader_charge_e": -0.5}], "trapped_electrons": {"of_the_highest_filled_level": "In with 4 O has 18% (and gains 0.61 e), In with 3 O has 15% (and gains 0.56 e)", "closest_of_those_metals": "In–In at 2.80 Å, against 3.23 in the perfect film"}, "from_the_chosen_site_Å": 1.18, "film's_change": {"furthest_move": "O by 0.87 Å", "move_over_0.5_Å": "1 O and 1 In", "bonds_broken": "2 In–O"}, "atoms_within_3.5_Å_xyz": "H 0.00 0.00 0.00; Ga -0.15 -1.11 1.24; Ga 0.64 1.48 0.52; O 1.32 1.24 -1.31; O 0.56 0.50 2.26; O -0.81 -2.30 -0.10; In -1.66 -0.08 -2.06; O -1.82 -1.09 2.03; O -0.55 2.88 0.54; O 1.46 -1.99 1.68; Ga 2.77 0.05 -1.17; O 2.16 -1.68 -1.37; In -2.42 2.05 -0.41; O 2.25 2.28 0.97", "H's_wavenumbers_cm⁻¹": [1700, 1356, 530], "trapped_electrons'_Kohn–Sham_level_eV": {"r²SCAN": -0.31, "HSE06": -0.94, "DD-PBE0": -1.73, "HISS": -1.51, "HSE06, relaxed": -1.03}, "formation_energy_eV": {"r²SCAN": 5.02, "HSE06": 4.63, "DD-PBE0": 4.3, "HISS": 4.64, "HSE06, relaxed": 4.57}, "of_which_the_images'_correction_in_r²SCAN_eV": 0.11, "to_add_for_a_free_energy_eV": {"for its O, against 0.2 bar of O₂": {"100 °C": -0.39}, "for its H, against 0.05 bar of H₂": {"100 °C": 0.34}, "note": "Those two gases can't be in equilibrium together. In H₂, water sets a far lower potential for O, which wasn't calculated."}}], "level_(+1/−1)_from_the_conduction_edge_eV": {"r²SCAN": 0.93, "HSE06": 0.74, "DD-PBE0": 0.38, "HISS": 0.46, "HSE06, relaxed": 0.68}, "that_level_with_the_lower_forms_one_hop_away_eV": {"r²SCAN": 1.02, "HSE06": 0.83, "DD-PBE0": 0.46, "HISS": 0.4, "HSE06, relaxed": 0.79}, "stable_charge_at_the_conduction_edge,_before_any_hop": {"r²SCAN": "+1", "HSE06": "+1", "DD-PBE0": "+1", "HISS": "+1", "HSE06, relaxed": "+1"}, "those_methods_agree_on_it": true, "formation_energy_of_this_site's_vacancy_with_no_H,_before_any_settling_elsewhere,_by_charge_eV": {"+2": {"r²SCAN": 3.42, "HSE06": 3.5, "DD-PBE0": 4.25, "HISS": 4.38}, "0": {"r²SCAN": 3.62, "HSE06": 3.38, "DD-PBE0": 3.42, "HISS": 3.76, "HSE06, relaxed": 3.37}}, "energy_of_filling_it_from_H₂,_for_each_H,_with_electrons_at_the_conduction_edge_eV": {"from charge 0 to +1": {"r²SCAN": -0.46, "HSE06": -0.23, "DD-PBE0": 0.11, "HISS": -0.03, "HSE06, relaxed": -0.17}, "from charge +2 to +1": {"r²SCAN": -0.27, "HSE06": -0.35, "DD-PBE0": -0.72, "HISS": -0.66}}, "notes": ["At charge 0, in r²SCAN, the highest filled level lies over the conduction edge or within 0.6 eV of it, so in a larger cell the band may take its electrons.", "At charge 0, the form given is a separate and much higher structure, and not the lowest charge's form with one electron fewer, so no level is taken from it."], "note_on_the_runs": "A run of rough relaxations has up to four, with the time of all and the steps of the longest.", "run_times": ["rough r²SCAN relaxations of a search, in our DFT code, 12 runs (174 atoms): 53 to 469 s each on 8 vCPUs (AMD EPYC).", "relaxations with a learned potential, and not DFT, 2 runs (174 atoms): 5 to 6 s each on one shared H100.", "rough r²SCAN relaxations of a search, in our DFT code, 23 runs (174 atoms): 131 to 2,926 s each on 4 vCPUs (AMD EPYC, Intel Xeon).", "r²SCAN relaxation and single point, in our DFT code, 3 runs (174 atoms): 232 to 511 s each on 8 vCPUs (AMD EPYC, Intel Xeon).", "single points in HSE06, DD-PBE0, HISS, with the search for lower states, in our DFT code, 2 runs (174 atoms): 38 to 44 s each on one H200.", "HSE06 relaxation and single point, in our DFT code, 2 runs (174 atoms): 20 to 33 s each on one H200.", "r²SCAN force constants by finite differences, in our DFT code, 3 runs (174 atoms): 267 to 406 s each on 8 vCPUs (AMD EPYC, Intel Xeon).", "single points in HSE06, DD-PBE0, HISS, with the search for lower states, in our DFT code, 2 runs (174 atoms): 45 to 98 s each on one H100.", "HSE06 relaxation and single point, in our DFT code, 2 runs (174 atoms): 24 to 51 s each on one H100.", "the molecule O₂ in each method, in our DFT code (2 atoms): 291 s on 8 vCPUs (AMD EPYC).", "the molecule H₂ in each method, in our DFT code (2 atoms): 179 s on 8 vCPUs (AMD EPYC).", "rough r²SCAN relaxations of a search, in our DFT code (174 atoms): 8 s on one H200.", "r²SCAN relaxation and single point, in our DFT code (174 atoms): 12 s on one H200.", "single points in r²SCAN, HSE06, DD-PBE0, HISS, with the search for lower states, in our DFT code (174 atoms): 121 s on one H200.", "single points in HSE06, with the search for lower states, in our DFT code (174 atoms): 51 s on one H200."]}